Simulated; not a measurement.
{"formula": "NdNbO4", "space_group": "C2/c", "property": "refractive index and optical absorption", "method": {"name": "r²SCAN by independent particles, moved to HSE06's gap, without excitons, local fields, phonons or spin–orbit coupling", "program": "our DFT code"}, "notes": ["The 4f electrons of Nd are held in the core, so every transition from or to them is missing, and the real crystal can absorb light below these onsets.", "The onsets share the error of HSE06's gap. In our tests on 35 oxides of early transition metals to which it gave over 4 eV, HSE06's gap was always wider than the measured one, mostly an edge of absorption, by 1.0 eV on average.", "Coordinates of k are in the reciprocal axes of the conventional cell.", "The remaining notes are on the crystal's structure and ground state.", "Nd is calculated as trivalent, with its 4f electrons held in the core, so their moment and levels are left out. Its PAW file is pslibrary's, regenerated with an added f projector that was set by agreement with VASP.", "The gap in r²SCAN is usually too narrow, but the 4f levels that are left out, above all Pr's and Tb's, can really lie inside a wide gap, and make the real one narrower still."], "values": {"refractive_index_at_long_wavelengths": 2.08, "electronic_permittivity": 4.32, "refractive_index_at_589_nm": 2.12, "refractive_index_at_589_nm_by_polarisation": {"along b": 2.07, "nearly perpendicular to the bc plane": 2.11, "at 7° from c": 2.18}, "birefringence_at_long_wavelengths": 0.091, "birefringence_at_589_nm": 0.1, "abbe_number": 37, "onset_of_direct_absorption_at_1_per_μm_eV": 5.38, "onset_above_band_gap_eV": 0.09, "onset_of_direct_absorption_at_10_per_μm_eV": 5.77, "direct_absorption_at_589_nm_per_μm": 0, "efficiency_of_an_ideal_solar_cell_0.5_μm_thick_by_direct_absorption_percent": 0.0}, "structure": {"cell": {"a": 7.303, "b": 11.363, "c": 5.197, "beta": 131.76}, "sites": [["Nd", "4e", 0, 0.1284, 0.25], ["Nb", "4e", 0, 0.608, 0.25], ["O", "8f", 0.1527, 0.2928, 0.6598], ["O", "8f", 0.2421, 0.4665, 0.1852]], "relaxed_in": "r²SCAN", "starting_structure": "a measured one from the Crystallography Open Database"}, "ground_state": {"method": "r²SCAN", "program": "our DFT code", "energy_above_hull_meV_per_atom": 0, "magnetic_order_without_4f_moments": "none"}, "notes_on_the_results": {"notes": ["Every transition is moved up by 1.05 eV, which makes the least direct gap 5.35 eV, as in HSE06. The band gap in HSE06 is 5.29 eV, and without phonons nothing is absorbed between the two.", "The transition across r²SCAN's least direct gap, at the zone-boundary point k = (0, 1, 0), is allowed: its Kane energy 2|p|²/m is 1.02 eV, as a mean over polarisations.", "Some polarisation reaches 1 per μm at 5.35 eV, and at 5.74 eV all of them do, a spread of 0.38 eV. The first polarisation lies at 27° from c and the last along b, 90° apart.", "Up to 12 eV, the mean ε₂, smoothed, has peaks of 5.8 at 6.6 eV and 7.3 at 9.3 eV."], "on_the_method": {"known_error": "We have no test with 4f electrons held in the core, and in our tests on 54 other crystals with direct gaps over 1.2 eV, it missed the refractive index measured below the gap by 3% on average."}}, "run_times": {"this_property": ["Our DFT code, HSE06 single point with band energies (12 atoms, 32 k-points, bands at 5 k-points): 61 s on 16 vCPUs (AMD EPYC).", "Our DFT code, r²SCAN single point with independent-particle optics, 2 runs (12 atoms, 112 k-points): 14 s (1 k-point for the optics, 41 empty bands) and 4.7 min (56 empty bands) on 4 vCPUs (AMD EPYC).", "Together these used 36 vCPU-minutes."]}}